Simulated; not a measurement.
{"formula": "YbCl2", "space_group": "Pbca", "property": "electric field gradients and quadrupole couplings", "method": {"name": "r²SCAN", "program": "dft", "known_error": "In our tests on 74 crystals, 83 quadrupole couplings of various elements lay typically 10% from the measured ones, and within 25% four times in five, though small ones can be far off."}, "notes": ["The gradients are for atoms at rest. Vzz is the tensor's principal value of largest size. A coupling is the size of eQVzz/h, for the isotope's tabulated quadrupole moment Q (Stone, IAEA, INDC(NDS)-0833, 2021). A site's number counts its element's sites in the structure's order.", "Spin–orbit coupling is left out, which can move the gradients at and beside Yb. In our tests it moved some heavy elements' by next to nothing, and Bi's in Bi₂Se₃ by over half.", "The remaining notes are on the crystal's structure and ground state.", "r²SCAN binds trivalent Yb too weakly, by about 0.6 eV for each Yb atom beyond its usual error, and divalent YbCl₂ by 0.4, in our tests against measurement.", "r²SCAN puts ytterbium's filled 4f states too high, so the real gap may be much wider than r²SCAN's.", "With spin–orbit coupling a gap in r²SCAN is usually too narrow, so it needn't be nearer the real one than the gap without."], "caution": "The crystal's structure or ground state is in some doubt; see the notes after the results.", "values": {"sites": {"Yb": {"Vzz_1e21_V_per_m2": 3.37, "asymmetry": 0.52}, "Cl1": {"Vzz_1e21_V_per_m2": 1.99, "asymmetry": 0.71, "Vzz_axis": "at 26° to its shortest bond (to Yb)", "isotope": "35Cl", "quadrupole_coupling_size_MHz": 3.92, "highest_NQR_line_MHz": 2.12}, "Cl2": {"Vzz_1e21_V_per_m2": -4.75, "asymmetry": 0.28, "Vzz_axis": "at 82° to its shortest bond (to Yb)", "isotope": "35Cl", "quadrupole_coupling_size_MHz": 9.38, "highest_NQR_line_MHz": 4.75}}}, "structure": {"cell": {"a": 6.647, "b": 13.002, "c": 6.896}, "sites": [["Yb", "8c", 0.23, 0.1115, 0.0465], ["Cl", "8c", 0.0028, 0.0303, 0.7357], ["Cl", "8c", 0.1479, 0.706, 0.3858]], "relaxed_in": "r²SCAN", "starting_structure": "a calculated one from the Materials Project"}, "ground_state": {"method": "r²SCAN", "program": "dft", "energy_above_hull_meV_per_atom": 0, "magnetic_order": "none"}, "notes_on_the_results": {"notes": ["By Löwdin's projections, Cl1's p orbital along the axis of Vzz holds 1.79 electrons, and the two across it 1.81 each on average; Cl2's p orbital along the axis of Vzz holds 1.85 electrons, and the two across it 1.79 each on average. These counts move charge from anions to cations, so they compare only between sites with like neighbours, and to about 0.03 electron. In our tests an imbalance of under 0.2 electron followed the gradient poorly.", "The remaining notes are on the crystal's structure and ground state.", "The ground state's band edges weren't searched for again with spin–orbit coupling, so its gap with that may be too wide."]}, "run_times": {"this_property": ["r²SCAN single point with electric field gradients (24 atoms, 64 k-points): 22 s on 16 vCPUs (AMD EPYC).", "r²SCAN single point (24 atoms, 64 k-points): 27 s on 16 vCPUs (AMD EPYC).", "Together these used 13 vCPU-minutes."]}}